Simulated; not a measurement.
{"defect": "a dangling bond on Si, backed by two Si and one O", "passivant": "OH", "place": "0.6 Å into the Si from interface 2, the lower (001) face of Si under HfSiO₄", "stack": "HfSiO₄ on Si(001)", "series": ["one dangling bond's passivants (at H120, a dangling bond on Si, backed by two Si and one O) in a stack of HfSiO₄ on Si(001), by the passivant", "OH on the dangling bonds in a stack of HfSiO₄ on Si(001)"], "model": "The clean cell has 234 atoms and is 10.9 × 10.9 Å in the plane. It repeats 17 Å of Si and 16 Å of amorphous HfSiO₄, with no vacuum. The cell is a periodic stack of 17 Å of Si(001), at its own r²SCAN lattice in the plane, and 16 Å of amorphous HfSiO₄, of about 5.5 g/cm³. The channel's two faces have 24 Si–O and 4 Si–H bonds, and 2 Si–Si between their own atoms. The film has just enough oxygen to close every shell. The learned potentials NEP89 and PET-MAD melted the film and cooled it over about 160 ps, with restraints that kept the faces' chosen bonds, the layers and a small dipole, and kept it from crystallising. It was chosen from several such quenches for a clean gap and a weak field in the channel, in r²SCAN. r²SCAN made and undid 24 defects in it, to let it settle, and relaxed its atoms and its period. A real interface has many local structures, and this is only one model.", "method": "Plane-wave PAW DFT in our DFT code, with waves that fade out about a cutoff of 510 eV and end at 561, the one k-point (¼, ¼, ¼) and 0.01 eV of Gaussian smearing. The meta-GGA r²SCAN and the screened hybrid HSE06 each relaxed all the atoms, at a fixed lattice. The learned potential PET-MAD, which knows no charge, relaxed 11 starts of the bare defect and 50 with the passivant, and proposed their forms. Rough neutral single points, and then the relaxed states' orbitals, suggested which charges could be stable with the Fermi level between about -1.6 and 2.6 eV on HSE06's scale below. No charge past ±4 was tried, nor past ±2 in a cell that differs from the clean one only by an O atom or an added H. r²SCAN relaxed the likeliest forms, and any that were built by rule, with the charge +1, 0 or −1 when bare and 0 with the passivant. In each charge that the passivated one held, it also relaxed any new form among the lowest two that another learned potential found from those forms and 32 or more distortions. For the passivated defect that search had two rounds, whose starts and forms are counted together, repeats included. The second had more and other distortions, and handed up to twice as many forms to r²SCAN. HSE06 relaxed the lowest of them, and further starts. Each charge's lowest state was then solved again with a free spin and a search for lower electronic states. A charge counts only if it stays at the defect, and its periodic images are removed by this study's own solution of Komsa and Pasquarello's model for layered dielectrics. The single points are only of the charges that HSE06 holds. So small a cell can't show a shallow level. A layer's band edges are calculated apart, in the same functional on a k-mesh, and lined up by the potential at its inner atoms. They are the bulk material's, and lack a thin layer's confinement, though a monolayer's are those of the lone sheet. A crystal's have r²SCAN's shift from spin–orbit coupling, which nothing else has, and a glass's lie in the tails of its bands. No energy has vibrations or temperature.", "known_errors": "Against 10 measured activation energies of H₂'s reaction with dangling bonds and of the H's loss, with zero-point terms, HSE06 was 0.35 eV off on average (16% of their size). That missed our marks, but beat predicting no change between like cases. The others' mean misses were: HISS 0.36 eV (17%), r²SCAN 0.39 eV (18%). At the Si and Ge of a channel, its barriers counted from H₂ in the gas were on average 0.33 eV too low (21%), and its energies to free an H atom 0.48 eV too high (18%). Some of the measured barriers count from H₂ dissolved in the oxide, which could move that first error by 0.1 eV (6%) either way. Those are all in Si, SiGe, SiC or SiO₂, and no other material's, passivant's or step's energy was checked. r²SCAN's anharmonic X–H stretches were on average 2.6% from 12 measured ones, some of them on free surfaces. That failed our check, as it did no better between like cases than predicting no change. Against 10 measured levels of dangling bonds at Si and SiC under SiO₂, HSE06 was 0.58 eV off on average (28% of the gap). That failed our check, as it did no better between like cases than predicting no change. On Si its +1/0 levels were on average 0.31 eV too low (28%), and its 0/−1 levels 0.13 eV too high (12%). On SiC those of a C adatom over a second-layer C, which may not be the measured centre, were 2.01 eV too high (62%). Against 46 measured levels of main-group defects in bulk crystals, placed in the middle of such stacks' channels, HSE06 gave a value for 43, and was 0.13 eV off on average (7% of the gap). That missed our marks, but beat predicting no change between like cases. Against 24 measured levels of transition metals placed likewise, HSE06 was 0.18 eV off on average (13% of the gap). That passed our check. Against 9 measured levels in insulators, which are less surely assigned, HSE06 gave a value for 7, and was 0.54 eV off on average (8% of the insulator's calculated gap), mostly too low. That missed our marks, but beat predicting no change between like cases. Against 36 measured valence offsets at insulators, HSE06 was 0.73 eV off on average (36% of their size), mostly too low. That missed our marks, but beat predicting no change between like cases. HSE06's isotropic hyperfine couplings were a median of 22% from 9 measured ones. That missed our marks, but beat predicting no change between like cases. A 4×4 k-mesh moved r²SCAN's formation energies of seven defects by up to 0.03 eV (about 1%) in a stack on Si that is 12 Å wide, and a Si vacancy's by 0.18 eV (about 5%) in one of 11 Å. The search for forms had one round unless the method says two, and it can miss a lower one, above all in a glass. After one round, a harder search put some charge over 0.1 eV lower in r²SCAN in 18 of 70 random defects, by 0.55 eV on average (19% of those formation energies) and up to 1.3. After two, a third round did so in 8 of 50 others, by 0.47 eV on average (23% of those formation energies) and up to 1.0. A state with fewer than two unpaired electrons had our DFT code's light search for lower electronic states, and its standard one lowered none of 180 such states. In 139 defects, VASP's r²SCAN levels on the same structures differed by 0.02 eV on average (0.8% of the first layer's HSE06 gap). In 73 cases drawn at random, a wider search from another seed found a passivated form over 0.1 eV lower in r²SCAN for 21, by up to 3.44 eV (74% of its binding energy). In 69 cases, VASP's r²SCAN binding energy on the same structures differed by 0.03 eV on average (0.5%).", "notes": ["The stack was built round an H atom at this site, so a larger passivant may have less room than one that was there as the insulator grew.", "In each charge the search preferred forms in which the passivant stays as a cap on that atom. One with other bonds can be lower.", "Bare: In r²SCAN charge −1 lies 1.27 eV lower, by its relaxation alone, once the defect has moved to a site nearby, which isn't counted here.", "Bare: At a level outside the gap of Si, one of the two charges would in time give its carrier to those bands. It stays at the defect here, since this thin cell's gap is wider or its own atoms hold it.", "With the passivant: No other charge was run, as no form had an orbital at the defect that could take one in that range. This cell can't show a shallow level.", "With the passivant: The defect may have further levels in its own layer's wider gap, since a charge whose orbital lies in the bands of Si can't be kept on it here."], "conventions": "Edges, levels and orbitals count from each functional's own valence edge of Si, where that layer comes nearest to the bare defect. A built-in field makes that edge vary with depth, which moves any energy that changes the charge. A binding energy is what it takes to remove the passivant, and a reaction energy is negative where passivation gives energy off. An energy at an edge or at mid-gap has the Fermi level there in Si, and each defect in its lowest held charge. Atoms keep their numbers in the clean stack, added ones follow those, and z runs across the layers. Each near atom is at its periodic image nearest the defect, so a bond may cross the cell's edge. An IAO charge is an atom's charge in our DFT code's intrinsic atomic orbitals.", "band_edges_eV": {"HSE06": {"Si": {"valence": 0.0, "conduction": 1.13}, "amorphous HfSiO₄": {"valence": -3.33, "conduction": 2.57}}, "HISS": {"Si": {"valence": 0.0, "conduction": 1.41}, "amorphous HfSiO₄": {"valence": -3.78, "conduction": 2.96}}, "TASK": {"Si": {"valence": 0.0, "conduction": 1.0}, "amorphous HfSiO₄": {"valence": -3.08, "conduction": 2.63}}, "r²SCAN": {"Si": {"valence": 0.0, "conduction": 0.76}, "amorphous HfSiO₄": {"valence": -2.79, "conduction": 1.96}}, "G₀W₀ from HSE06, in the bulk crystal, on HSE06's scale, with no like correction to the defect's levels": {"known_error": "G₀W₀'s edges aren't shown to be better than the hybrids'. It has no vertex terms or vibrations, its gap of Si is 1.41 eV, or 26% over the 1.12 measured at room temperature, and a start from r²SCAN made seven crystals' gaps 6 to 15% narrower.", "Si": {"valence": -0.55, "conduction": 0.86}}}, "binding_energy_eV": {"against a free OH radical": {"with both in charge 0": {"HSE06": 4.85, "HISS": 4.97, "r²SCAN": 4.94}, "at the valence edge": {"HSE06": 4.48, "HISS": 4.49, "r²SCAN": 4.85}, "at mid-gap": {"HSE06": 4.85, "HISS": 4.97, "r²SCAN": 4.94}, "at the conduction edge": {"HSE06": 4.85, "HISS": 4.97, "r²SCAN": 4.94}}}, "reaction_energy_at_mid-gap_eV": {"exchanging atoms with O₂ molecules and H₂ molecules": {"HSE06": -4.46, "HISS": -4.74, "r²SCAN": -4.49}, "from H₂O, giving off 1/2 H₂": {"HSE06": -1.85, "HISS": -1.98, "r²SCAN": -2.01}}, "effect on the gap of Si": {"bare, it has a deep level in the gap; with the passivant, it is neutral across the gap": ["HSE06", "HISS", "r²SCAN"]}, "lowest_held_charges_as_the_Fermi_level_rises_through_that_gap": {"bare": {"HSE06": ["+1", "0"], "HISS": ["+1", "0"], "TASK": ["+1", "0"], "r²SCAN": ["+1", "0"]}, "passivated": {"HSE06": ["0"], "HISS": ["0"], "r²SCAN": ["0"]}}, "charge_transition_levels_eV": {"bare": {"+1/0": {"HSE06": 0.37, "HISS": 0.48, "TASK": 0.12, "r²SCAN": 0.09}, "0/−1": {"HSE06": 1.14, "HISS": 1.45, "TASK": 1.12, "r²SCAN": 0.89}}, "passivated": "No deep level was found."}, "agreement_of_the_functionals": {"spread_of_the_binding_energy_at_mid-gap": "0.12 eV, or 2% of HSE06's binding energy", "all_give_the_reaction_with_the_elements_one_sign": true, "all_give_one_effect_on_the_gap": true}, "bare_at_mid-gap_in_HSE06": [{"charge": "0", "net_spin_moment_mu_B": 1, "atoms": [{"atom": "Si2", "bonds_angstrom": {"O117": 1.652, "Si9": 2.321, "Si10": 2.326}, "bond_angles_degrees": [105.7, 106.3, 115.7], "iao_charge": 0.51, "iao_charge_in_the_clean_stack": 0.67}], "largest_move_of_a_host_atom_angstrom": {"within 5 Å": 0.26, "beyond": 0.12}, "hirshfeld_spins": {"Si2": 0.55}, "hyperfine_couplings_MHz": [{"atom": "Si2", "isotope": "Si-29", "isotropic": -427.2, "principal_values": [-559.9, -362.3, -359.4]}, {"atom": "Si10", "isotope": "Si-29", "isotropic": -40.1, "principal_values": [-53.1, -34.9, -32.3]}, {"atom": "Si9", "isotope": "Si-29", "isotropic": -35.3, "principal_values": [-48.6, -29.6, -27.7]}, {"atom": "O117", "isotope": "O-17", "isotropic": -30.6, "principal_values": [-44.6, -24.0, -23.3]}], "localised_orbitals": [{"eV": -0.06, "spin": "up", "filling": 1.0, "share_on_the_near_atoms": 0.77, "largest_shares": {"Si2": 0.39, "Si9": 0.08, "Si10": 0.07}}], "included_correction_for_periodic_images_eV": 0.0}], "passivated_in_HSE06": [{"charge": "0", "net_spin_moment_mu_B": 0, "atoms": [{"atom": "O235", "bonds_angstrom": {"H236": 0.97, "Si2": 1.628}, "bond_angles_degrees": [120.9], "iao_charge": -0.85}, {"atom": "H236", "bonds_angstrom": {"O235": 0.97}, "iao_charge": 0.38}, {"atom": "Si2", "bonds_angstrom": {"O235": 1.628, "O117": 1.649, "Si10": 2.297, "Si9": 2.316}, "bond_angles_degrees": [98.2, 104.5, 107.9, 112.8, 114.4, 119.4], "iao_charge": 1.05, "iao_charge_in_the_clean_stack": 0.67}], "new_bonds_angstrom": {"Si2–O235": 1.63, "O235–H236": 0.97}, "largest_move_of_a_host_atom_angstrom": {"within 5 Å": 0.15, "beyond": 0.05}, "included_correction_for_periodic_images_eV": 0.0, "near_atoms_angstrom": {"O235": [0.44, 0.0, -0.15], "H236": [0.15, -0.74, -0.7], "Si2": [-0.6, 0.75, 0.86], "O117": [-1.68, 1.74, 0.1], "O210": [-0.12, -1.54, -2.13], "Si9": [-1.91, -0.74, 2.06], "Si10": [0.92, 2.07, 1.97], "O148": [0.74, 1.09, -2.89], "Si228": [0.63, -0.53, -3.18], "O119": [-2.65, -2.3, -0.62], "O123": [2.17, -2.83, -1.12], "Si5": [2.66, -2.78, 0.43], "Si18": [-0.48, -2.16, 3.22], "Si21": [2.26, 0.55, 3.14], "Hf230": [-1.51, -3.04, -1.98], "Si13": [3.53, -0.91, 1.74], "Si3": [-2.66, 3.02, 0.45], "O180": [1.85, -1.4, -3.65], "O161": [-0.55, -0.22, -4.34], "Si17": [-3.26, 0.69, 3.29], "Si20": [-0.44, 3.32, 3.41]}}], "hydrogen's_vibrations_in_r²SCAN": {"charge": "0", "stretches_with_only_that_bond's_atoms_moving_per_cm": [{"bond": "O235–H236", "length_angstrom": 0.973, "with_H": {"harmonic": 3501, "anharmonic_fundamental": 3228}, "with_D": {"harmonic": 2549, "anharmonic_fundamental": 2404}}]}, "higher_forms_with_the_passivant": {"charge 0": {"r²SCAN": [{"eV_higher": 0.18, "net_spin_moment_mu_B": 0, "new_bonds_angstrom": {"Si2–O235": 1.65, "O235–H236": 0.96}}]}}, "run_times": ["r²SCAN relaxation in our DFT code, 11 runs (233 to 234 atoms): 97 to 371 s each on 16 vCPUs (AMD EPYC, Intel Xeon).", "search of the defect's forms with the learned potential PET-MAD, 3 runs (233 to 235 atoms): 333 to 455 s each on 16 vCPUs (AMD EPYC).", "r²SCAN single point with a search for lower states in our DFT code, 4 runs (233 to 234 atoms): 191 to 677 s each on 16 vCPUs (AMD EPYC, Intel Xeon).", "r²SCAN rough single points on the proposed forms in our DFT code, 3 runs (233 to 235 atoms): 74 to 223 s each on 16 vCPUs (Intel Xeon, Intel Xeon 6975P-C).", "HSE06 relaxation in our DFT code (234 atoms): 419 s on 16 vCPUs (AMD EPYC).", "HSE06 single point with a search for lower states in our DFT code, 4 runs (233 to 234 atoms): 40 to 49 s each on one H200.", "HSE06 relaxation in our DFT code, 3 runs (233 atoms): 18 to 22 s each on one H200.", "HISS single point with a search for lower states in our DFT code, 3 runs (233 atoms): 57 to 66 s each on one H200.", "HISS single point with a search for lower states in our DFT code, 2 runs (234 to 235 atoms): 66 to 94 s each on one H100.", "TASK single point with a search for lower states in our DFT code, 4 runs (233 to 234 atoms): 207 to 873 s each on 16 vCPUs (AMD EPYC, Intel Xeon).", "r²SCAN relaxation in our DFT code, 4 runs (235 atoms): 13 to 15 s each on one H100.", "relaxations with a learned potential, and not DFT, 2 runs (235 atoms): 4 to 11 s each on one shared H100.", "r²SCAN single point with a search for lower states in our DFT code (235 atoms): 16 s on one H100.", "HSE06 relaxation in our DFT code (235 atoms): 19 s on one H100.", "HSE06 single point with a search for lower states in our DFT code (235 atoms): 47 s on one H100.", "r²SCAN displacements of hydrogen in our DFT code (235 atoms): 556 s on 16 vCPUs (AMD EPYC 9755)."]}